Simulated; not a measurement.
{"formula": "La2GeO4Se", "space_group": "Pbcm", "property": "refractive index and optical absorption", "method": {"name": "r²SCAN by independent particles, moved to HSE06's gap, without excitons, local fields, phonons or spin–orbit coupling", "program": "dft", "known_error": "In our tests on 54 crystals with direct gaps over 1.2 eV, it missed the refractive index measured below the gap by 3% on average, while Abbe numbers were about a quarter too high, and absorption near the edge was often only half the measured."}, "notes": ["r²SCAN misplaces the f levels of La, so the transitions from or to them are unreliable.", "The onsets share the error of HSE06's gap. In our tests on 150 semiconductors to which it gave 1 to 4 eV, HSE06 missed the measured gap by 0.3 eV on average, and was up to about 1 eV too narrow in ionic ones.", "The remaining notes are on the crystal's structure and ground state.", "The gap in r²SCAN is typically 20 to 30% too narrow, by our tests."], "values": {"refractive_index_at_long_wavelengths": 2.2, "electronic_permittivity": 4.83, "refractive_index_at_589_nm": 2.29, "refractive_index_at_589_nm_by_polarisation": {"along a": 2.32, "along b": 2.26, "along c": 2.28}, "birefringence_at_long_wavelengths": 0.06, "birefringence_at_589_nm": 0.056, "abbe_number": 17, "onset_of_direct_absorption_at_1_per_μm_eV": 3.51, "onset_above_band_gap_eV": 0.13, "onset_of_direct_absorption_at_10_per_μm_eV": 3.71, "direct_absorption_at_589_nm_per_μm": 0, "efficiency_of_an_ideal_solar_cell_0.5_μm_thick_by_direct_absorption_percent": 1.4}, "structure": {"cell": {"a": 6.397, "b": 7.41, "c": 11.411}, "sites": [["La", "4c", 0.1053, 0.25, 0], ["La", "4d", 0.3688, 0.5315, 0.25], ["Ge", "4c", 0.61, 0.25, 0], ["O", "8e", 0.2245, 0.5691, 0.0361], ["O", "8e", 0.4403, 0.2402, 0.6217], ["Se", "4d", 0.0828, 0.8836, 0.25]], "relaxed_in": "r²SCAN", "starting_structure": "a guess, made by putting other elements into another crystal's structure, and relaxing or resizing it with learned potentials"}, "ground_state": {"method": "r²SCAN", "program": "dft", "energy_above_hull_meV_per_atom": 0, "magnetic_order": "none"}, "notes_on_the_results": {"notes": ["Every transition is moved up by 0.60 eV, which makes the least direct gap 3.38 eV, as in HSE06. That is also its band gap.", "The transition across r²SCAN's least direct gap, at Γ, is weak: its Kane energy 2|p|²/m is 0.82 eV, as a mean over polarisations (0.00 along a, 2.5 along b and 0.00 along c). That is summed over the 2 transitions within about 0.03 eV of the lowest. The first transition at that point whose mean Kane energy is 1 eV or more lies 0.72 eV higher.", "Some polarisation reaches 1 per μm at 3.40 eV, and at 3.64 eV all of them do, a spread of 0.24 eV. By axis, it is first reached at 3.64 eV along a, 3.40 eV along b and 3.55 eV along c.", "Up to 10 eV, the mean ε₂, smoothed by 0.1 eV, has peaks of 4.9 at 4.9 eV, 5.8 at 6.2 eV, 4.9 at 7.5 eV and 4.3 at 9.3 eV."]}, "run_times": {"this_property": ["HSE06 single point with band energies (32 atoms, 18 k-points, bands at 7 k-points): 1.7 min on 16 vCPUs (AMD EPYC).", "r²SCAN single point with independent-particle optics (32 atoms, 36 k-points, 205 empty bands, k·p interpolation between the k-points): 17 min on 16 vCPUs (AMD EPYC).", "r²SCAN single point with independent-particle optics (32 atoms, 36 k-points, 1 k-point for the optics, 150 empty bands): 72 s on 4 vCPUs (AMD EPYC).", "Together these used 5.0 vCPU-hours."]}}